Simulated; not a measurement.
{"formula": "AlSiP3", "space_group": "Pnma", "property": "surface energy and band edges", "of": {"face": "(0 0 1)", "termination": "2 P, with P at 0.12 Å beneath it as cut"}, "method": {"name": "r²SCAN on a slab, with HSE06 for the band edges that are marked so", "program": "dft", "known_error": "In our tests on ten faces, ionisation energies were on average 0.4 eV off in HSE06 and 0.8 in r²SCAN, and up to 1.1 and 1.7 too low (MgO), and seven faces' affinities 0.3 and 0.4 eV off on average, and up to 0.9 and 1.2; the surface energy is untested."}, "notes": ["The cut breaks 6.9 Al–P (2.56 Å) and 3.4 Si–P (2.24 Å) bonds per nm², for the two new faces together.", "The slab is bare and stoichiometric. A learned potential (PET-OMat) chose its cut and starting positions, from which r²SCAN relaxed it, with its middle held. A reconstruction may have been missed."], "values": {"surface_energy_J_per_m2": 0.76, "ionisation_energy_eV": 5.16, "electron_affinity_eV": 4.64, "ionisation_energy_hse06_eV": 5.36, "electron_affinity_hse06_eV": 4.49, "gap_at_face_eV": 0.52, "tensile_surface_stress_averaged_over_directions_N_per_m": 1.0, "outer_atoms_move_out_from_slab_middle_A": {"P": 0.14}}, "structure": {"cell": {"a": 5.886, "b": 9.886, "c": 6.114}, "sites": [["Al", "4a", 0, 0, 0], ["Si", "4c", 0.0001, 0.25, 0.4378], ["P", "4c", 0.1136, 0.25, 0.0878], ["P", "8d", 0.1101, 0.0588, 0.6068]], "relaxed_in": "r²SCAN", "starting_structure": "a measured one from the Crystallography Open Database", "slab": {"atoms": 60, "thickness_A": 18.3, "surface_cell": {"a": 5.89, "b": 9.89, "gamma": 90.0}}}, "ground_state": {"method": "r²SCAN", "program": "dft", "energy_above_hull_meV_per_atom": 12, "magnetic_order": "none"}, "notes_on_the_results": {"notes": ["The remaining notes are on the crystal's structure and ground state.", "At its size, the gap in r²SCAN is typically 20 to 40% too narrow, by our tests, and can be under half the real one."]}, "run_times": {"this_property": ["The learned potential PET-OMat, first guess at the structure, which DFT may not use (20 atoms): 9 s on 4 vCPUs (AMD EPYC).", "The learned potential PET-OMat, screening and relaxations of candidate slabs, 3 runs (at most 128 atoms): from 2.2 min (1 face) to 7.0 min (12 faces) on 16 vCPUs (AMD EPYC), summing to 12 min.", "r²SCAN relaxation in a fixed cell, 2 runs (40 atoms, 12 k-points, cell with vacuum): 99 s (6 steps) and 4.9 min (5 steps) on 4 vCPUs.", "r²SCAN relaxation in a fixed cell, 5 runs (cell with vacuum): from 33 s (60 atoms, 12 k-points, 6 steps) to 5.8 min (120 atoms, 24 k-points, 8 steps) on 16 vCPUs (AMD EPYC), summing to 11 min.", "r²SCAN single point, 7 runs: from 12 s (20 atoms, 100 k-points) to 68 s (40 atoms, 15 k-points, cell with vacuum) on 4 vCPUs, summing to 4.0 min.", "r²SCAN single point, 12 runs: from 12 s (40 atoms, 60 k-points) to 5.3 min (120 atoms, 45 k-points, cell with vacuum) on 16 vCPUs (AMD EPYC), summing to 20 min.", "r²SCAN single point with band energies, 2 runs (60 atoms, 15 k-points, cell with vacuum): 45 s (bands at 14 k-points) and 48 s (bands at 18 k-points) on 16 vCPUs (AMD EPYC).", "r²SCAN single point with band energies (20 atoms, 75 k-points, bands at 1 k-point): 10 s on 4 vCPUs (AMD EPYC).", "HSE06 single point with band energies (20 atoms, 75 k-points, bands at 6 k-points): 34 s on 16 vCPUs (AMD EPYC).", "HSE06 single point, 2 runs (40 atoms, 6 k-points, cell with vacuum): 4.2 to 5.0 min each on 16 vCPUs (AMD EPYC).", "HSE06 single point, unfinished (80 atoms, 8 k-points, cell with vacuum): 5.3 h on 16 vCPUs (AMD EPYC).", "Together these used 99 vCPU-hours.", "These runs were for 4 cuts of its faces together."]}}